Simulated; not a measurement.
{"formula": "CoScF5", "space_group": "C2/c", "property": "effective masses", "method": {"name": "r²SCAN+U without spin–orbit coupling or phonons, as the bare bands' conductivity masses, averaged over each edge's carriers at 300 K", "program": "The DFT code and BoltzTraP2 26.3.1"}, "notes": ["A carrier's mass is the harmonic mean over directions.", "The distance to the next band is the least at one k-point, among the states within 0.1 eV of the edge.", "The moments are held in their order, which a real crystal may have lost at 300 K. Another order, even of nearly the same energy, can halve or double a heavy mass.", "Values are capped at 50 mₑ. A heavier mass is only rough, and the interpolation's noise can make it far too light.", "These masses can depend strongly on the U, and with the same U two codes differed by a quarter in one of our tests. Real carriers in such a crystal may hop as small polarons, which are left out.", "Coordinates of k are in the reciprocal axes of the conventional cell.", "The remaining notes are on the crystal's structure and ground state.", "In our tests on five chlorides and bromides, the gap in r²SCAN with a U was up to 1.5 eV too narrow. We have tested no fluoride, whose gap may be several eV too narrow.", "r²SCAN+U can choose the wrong magnetic order, or give one to a crystal that really has none."], "caution": "Some of these results are doubtful; see the notes after them.", "values": {"electron_mass_mₑ": "over 50", "electron_masses_by_direction_mₑ": {"along c": "over 50", "normal to the bc plane": "over 50", "along b": "over 50"}, "electron_density_of_states_mass_mₑ": 30, "effective_density_of_conduction_states_at_300_K_per_cm3": 4e+21, "conduction_bottom_at": "Γ", "distance_to_the_next_conduction_band_of_its_spin_eV": 0.32, "hole_mass_mₑ": "over 50", "hole_masses_by_direction_mₑ": {"along a": 37, "along b": "over 50", "normal to the ab plane": "over 50"}, "hole_density_of_states_mass_mₑ": 26, "effective_density_of_valence_states_at_300_K_per_cm3": 3.3e+21, "valence_top_at": "zone-boundary point k = (1, 0, 0)", "distance_to_the_next_valence_band_of_its_spin_eV": 0.05}, "structure": {"cell": {"a": 8.688, "b": 6.324, "c": 7.676, "beta": 116.09}, "sites": [["Co", "4e", 0, 0.4715, 0.25], ["Sc", "4a", 0, 0, 0], ["F", "4e", 0, 0.1194, 0.25], ["F", "8f", 0.0312, 0.3037, 0.9512], ["F", "8f", 0.2492, 0.4512, 0.361]], "relaxed_in": "r²SCAN+U (U = 2.3 eV on Co)", "starting_structure": "a calculated one from the Alexandria database"}, "ground_state": {"method": "r²SCAN+U", "program": "dft", "energy_above_hull_meV_per_atom": 82, "magnetic_order": "antiferromagnetic"}, "notes_on_the_results": {"notes": ["Electrons, whose edge lies at Γ: 110 mₑ along c, 230 normal to the bc plane and 230 along b, with a harmonic mean of 170. Their density-of-states mass, with all bands and valleys, is 29.5 mₑ. At the edge's own wavevector, the next band of its spin lies 0.42 eV higher. Among the states within 0.1 eV of the edge, that vertical distance falls to about 0.32 eV.", "Holes, whose edge lies at the zone-boundary point k = (1, 0, 0): 37.3 mₑ along a, 66 along b and 790 normal to the ab plane, with a harmonic mean of 69. Their density-of-states mass, with all bands and valleys, is 25.8 mₑ. At the edge's own wavevector, the next band of its spin lies 0.17 eV lower. Among the states within 0.1 eV of the edge, that vertical distance falls to about 0.05 eV."], "on_the_method": {"known_error": "We have no test on magnets or on bands as narrow as its electrons' and holes', whose masses depend strongly on the functional and the U, and whose real carriers often hop as small polarons."}}, "run_times": {"this_property": ["r²SCAN+U single point with band energies, 4 runs (14 atoms, 245 k-points, spin-polarised): from 22 s (bands at 40 k-points) to 80 s (bands at 320 k-points) on 16 vCPUs (AMD EPYC), summing to 3.3 min.", "BoltzTraP2, band interpolation and Boltzmann transport (14 atoms, 8 bands, 84 irreducible k-points): 6 s on 4 vCPUs (Intel Xeon).", "Together these used 53 vCPU-minutes."]}}